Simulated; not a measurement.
{"formula": "Fr3Rb2AuSb2", "space_group": "R-3m", "property": "Mössbauer parameters", "of": {"nucleus": "197Au"}, "method": {"name": "r²SCAN+rVV10", "program": "dft", "known_error": "Those of linear gold(I) were 11 to 38% too small, and those of square-planar gold(III) up to 1.9 mm/s off, most of all where the measured one is near zero."}, "notes": ["Spin–orbit coupling is left out, which can move the gradients at and beside Au and Sb. In our tests it moved some heavy elements' by next to nothing, and Bi's in Bi₂Se₃ by over half.", "The line was fitted to shifts from −1.47 to +2.45 mm/s, so one outside that range may be further off.", "The remaining notes are on the crystal's structure and ground state.", "Nearly all the compounds of Fr from which the hull is built are copies of like elements' compounds, so a missing competing phase is likelier than usual.", "Without spin–orbit coupling, a narrow gap in r²SCAN+rVV10 of a compound of Sb, Te, Hg or Tl can be too wide as well as too narrow.", "With spin–orbit coupling a gap in r²SCAN+rVV10 is usually too narrow, so it needn't be nearer the real one than the gap without."], "values": {"sites": {"Au": {"isomer_shift_mm_per_s": null, "quadrupole_splitting_mm_per_s": -5.42, "Vzz_1e21_V_per_m2": -51.1, "asymmetry": 0, "Vzz_axis": "along c (towards a neighbouring Sb)"}}}, "structure": {"cell": {"a": 6.356, "c": 29.586}, "sites": [["Fr", "3a", 0, 0, 0], ["Fr", "6c", 0, 0, 0.1387], ["Rb", "6c", 0, 0, 0.284], ["Au", "3b", 0, 0, 0.5], ["Sb", "6c", 0, 0, 0.4098]], "relaxed_in": "r²SCAN+rVV10", "starting_structure": "a guess, made by putting other elements into another crystal's structure, with its cell estimated from like compounds, by learned potentials and a fit to DFT's volumes"}, "ground_state": {"method": "r²SCAN+rVV10", "program": "dft", "energy_above_hull_meV_per_atom": 0, "magnetic_order": "none"}, "notes_on_the_results": {"notes": ["The parameters are for atoms at rest. Velocities are for the γ ray of 77.3 keV. The splitting has the sign of eQVzz, for the ground level's tabulated quadrupole moment Q of +547 mb (Stone, IAEA, INDC(NDS)-0833, 2021).", "At Au the isomer shift comes out as +4.28 mm/s.", "By Löwdin's projections in the DFT code, Au's d orbitals hold 9.80 electrons, and dxy + dx²−y² − (dxz + dyz)/2 − dz² is +0.15, with z along the axis of Vzz. These counts move charge from anions to cations, so they compare only between sites with like neighbours, and to about 0.03 electron. A positive imbalance makes Vzz more positive, but uneven p orbitals, which aren't counted, often outweigh it.", "The isomer shift is against a source in Pt, from the density at the nucleus by a straight line that is fitted to the measured shifts of 12 sites. It misses those by nearly a fifth of their range, so the shift isn't given as a value."]}, "run_times": {"this_property": ["r²SCAN+rVV10 single point with electric field gradients (8 atoms, 108 k-points): 28 s on 4 vCPUs (Intel Xeon).", "r²SCAN+rVV10 single point (8 atoms, 108 k-points): 44 s on 4 vCPUs (Intel Xeon).", "Together these used 4.8 vCPU-minutes."]}}